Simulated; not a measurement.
{"material": "Fm-3m PtIn₂(110) on Pa-3 CuS₂(110)", "family": "joints between two conductors", "design": {"substrate": "CuS2", "film": "PtIn2", "fit": 1}, "method": "One abrupt interface between two stoichiometric slabs in vacuum, at 0 K, with the film strained to the substrate. Indices are on the axes of each space group's standard setting. Each crystal was relaxed beforehand in r²SCAN+rVV10 in VASP. The learned potential PET-MAD ranked its faces and endings, and with D3 chose the arrangement, and but for magnetic metals and some other magnets set the film's thinning and inner displacements and each slab's far face, which DFT holds as they are. r²SCAN+rVV10 in our DFT code (PAW, 480 eV, dipole correction) relaxed up to 6 Å on each side of the interface, and the same atoms of each slab alone, for up to three pairs of endings. The values are those of the pair with the highest work of separation less the cost of its two cuts, which is the potential's less what the bare slabs gain in DFT.", "check_against_measurements": {"summary": "The works were compared with published values for 30 pairs. The 6 pairs of solid elements, whose values rest on estimated surface energies, were 0.27 J/m² off (root mean square), but the 24 of a metal on a carbide, nitride or boride, mostly measured as liquid drops and then raised by 28% (the median by which the solid metals' calculated surface energies exceed their liquids' measured surface tensions), were 1.3 J/m² too high on average, and their differences hardly beat predicting none (1.15 against 1.26 J/m²). The work functions of 41 faces, nearly all of elements, were 0.31 eV off, and 0.11 eV too low on average. Works between other compounds, and the distance, are unchecked. About a fifth of the library was added after this comparison: most of its magnets, ordered alloys and semimetals, every crystal of over 24 atoms, and those with Pr, Nd or a noble gas.", "properties": {"work of separation": {"bar": "missed, with an error in a change of 1.18 J/m², against a bar of 0.45 and 1.44 for predicting no change", "least_change_taken_as_resolved": "1.45 J/m²"}, "contact potential": {"bar": "missed, with an error in a change of 0.41 eV, against a bar of 0.30 and 0.82 for predicting no change", "least_change_taken_as_resolved": "0.45 eV"}}}, "warnings": ["Nothing tests how far the two crystals would react in time, or whether this interface could be grown. Other faces, endings or oxygen contents can give very different values."], "substrate": {"formula": "CuS2", "space_group": "Pa-3", "lattice_lengths_A": [5.761, 5.761, 5.761], "face": "(110)", "cells_in_the_ending": 1, "outer_planes_before_relaxing": "S, Cu₂S₂ at 0.8 Å, S at 1.6 Å, S at 2.0 Å", "on_the_relaxed_bare_face": "each element's outermost atom lies at a depth of 0.0 Å for S and 1.1 Å for Cu", "bare_work_function_eV": 5.44}, "film": {"formula": "PtIn2", "space_group": "Fm-3m", "lattice_lengths_A": [6.387, 6.387, 6.387], "face": "(110)", "cells_in_the_ending": 1, "outer_planes_before_relaxing": "PtIn₂, PtIn₂ at 2.3 Å", "on_the_relaxed_bare_face": "each element's outermost atom lies at a depth of 0.0 Å for In and 0.1 Å for Pt", "note": "The lattice lengths are the unstrained crystal's, and the bare levels the strained film's.", "bare_work_function_eV": 4.39}, "fit": "3 cells of PtIn₂(110) on 2 of CuS₂(110), with [1-1-2] along [1-10], in 93.9 Å² and 126 atoms; the film is strained by +4.2% and +4.2% in the plane and −5.5% along its normal", "values": {"work_of_separation_J_per_m2": 1.29, "shortest_distance_across_A": 2.37, "contact_potential_eV": -1.05}, "standard_errors": {}, "definitions": {"work_of_separation_J_per_m2": "The energy to part the interface into two relaxed slabs, with the film still strained.", "shortest_distance_across_A": "The shortest distance between an atom of the substrate and one of the film.", "contact_potential_eV": "The film's work function less the substrate's, on the bare faces that join."}, "search": ["the learned potential PET-MAD, with D3's dispersion, relaxed 32 placings, and has a work of separation of 1.39 J/m² for this one", "CuS₂ ends, before relaxing and in one cell of its face, in S, Cu₂S₂ at 0.8 Å, S at 1.6 Å, S at 2.0 Å", "PtIn₂ ends, before relaxing and in one cell of its face, in PtIn₂, PtIn₂ at 2.3 Å"], "other_endings": [], "bonding": "shortest distance across 2.37 Å (Pt–S, the film's atom first); contacts within 1.17 times their covalent radii and 0.7 Å of both atoms' shortest: Pt–S 4.3 per nm² at 2.37–2.62 Å, In–S 4.3 per nm² at 2.61–2.70 Å, Pt–Cu 2.1 per nm² at 2.65–2.72 Å, In–Cu 4.3 per nm² at 2.76–3.13 Å", "structure": {"cell_A": [[0.0, 8.147, 0.0], [-11.521, 0.0, 0.0], [0.0, 0.0, 38.4]], "symbols": "S Cu Cu S S S S Cu Cu S S S S Cu Cu S S S S Cu Cu S S S S Cu Cu S S S S Cu Cu S S S S Cu Cu S S S S Cu Cu S S S S Cu Cu S S S S Cu Cu S S S S Cu Cu S S S S Cu Cu S S S Pt In In Pt In In Pt In In Pt In In Pt In In Pt In In Pt In In Pt In In Pt In In Pt In In Pt In In Pt In In Pt In In Pt In In Pt In In Pt In In Pt In In Pt In In", "substrate_atoms": 72, "positions_from_the_learned_potential_A": [[-0.83, 6.2, 7.27], [-2.84, 2.11, 8.6], [-2.81, 6.08, 8.43], [-0.66, 1.28, 8.18], [-5.09, 2.8, 8.16], [-5.21, 6.17, 8.77], [-2.23, 4.12, 9.39], [-5.8, 8.14, 10.16], [-5.67, 4.11, 10.14], [-3.52, 0.77, 10.26], [-2.29, 7.31, 10.28], [-3.45, 4.09, 11.04], [-0.59, 2.04, 11.38], [-2.87, 6.1, 12.25], [-2.89, 2.05, 12.22], [-0.56, 5.26, 12.2], [-5.18, 6.94, 12.21], [-5.18, 2.04, 13.03], [-2.3, 0.0, 13.42], [-5.75, 4.07, 14.23], [-5.75, 8.13, 14.24], [-3.45, 4.88, 14.2], [-2.27, 3.24, 14.22], [-3.44, 8.13, 15.1], [-0.59, 6.15, 15.44], [-2.88, 2.09, 16.3], [-2.84, 5.99, 16.2], [-0.61, 1.26, 16.25], [-5.17, 2.86, 16.26], [-5.08, 5.99, 17.08], [-2.27, 4.06, 17.55], [-5.77, 7.99, 17.89], [-5.87, 4.09, 18.09], [-3.7, 0.78, 18.23], [-2.23, 7.47, 18.55], [-3.28, 4.22, 19.45], [-6.59, 6.2, 7.27], [-8.6, 2.11, 8.6], [-8.57, 6.08, 8.43], [-6.42, 1.28, 8.18], [-10.85, 2.8, 8.16], [-10.97, 6.17, 8.77], [-7.99, 4.12, 9.39], [-0.04, 8.14, 10.16], [-11.43, 4.11, 10.14], [-9.28, 0.77, 10.26], [-8.05, 7.31, 10.28], [-9.21, 4.09, 11.04], [-6.35, 2.04, 11.38], [-8.63, 6.1, 12.25], [-8.65, 2.05, 12.22], [-6.32, 5.26, 12.2], [-10.94, 6.94, 12.21], [-10.94, 2.04, 13.03], [-8.06, 0.0, 13.42], [-11.52, 4.1, 14.24], [-0.01, 0.01, 14.24], [-9.21, 4.92, 14.22], [-8.04, 3.27, 14.19], [-9.21, 8.14, 15.09], [-6.31, 6.07, 15.43], [-8.63, 2.08, 16.21], [-8.6, 6.1, 16.26], [-6.4, 1.23, 16.2], [-10.91, 2.89, 16.21], [-10.88, 6.19, 17.09], [-8.06, 4.07, 17.42], [-11.5, 0.05, 18.06], [-0.0, 4.2, 18.06], [-9.13, 0.85, 18.39], [-7.9, 7.29, 18.45], [-9.35, 4.04, 19.07], [-8.74, 1.62, 31.04], [-5.95, 1.49, 31.13], [-7.68, 7.19, 31.12], [-8.74, 5.69, 29.07], [-9.76, 0.18, 29.01], [-7.72, 3.06, 29.01], [-8.74, 1.62, 26.89], [-5.91, 1.55, 26.89], [-7.73, 7.12, 26.89], [-8.72, 5.71, 24.78], [-9.76, 0.2, 24.77], [-7.73, 3.09, 24.78], [-8.76, 1.69, 22.66], [-5.96, 1.63, 22.66], [-7.72, 7.17, 22.64], [-8.79, 5.88, 20.48], [-9.94, 0.15, 20.8], [-7.68, 2.39, 20.25], [-1.05, 4.34, 31.04], [-9.79, 4.2, 31.13], [-0.0, 1.76, 31.12], [-1.06, 0.26, 29.07], [-2.08, 2.9, 29.01], [-0.04, 5.78, 29.01], [-1.06, 4.34, 26.89], [-9.75, 4.27, 26.89], [-0.05, 1.69, 26.89], [-1.08, 0.23, 24.81], [-2.08, 2.91, 24.77], [-0.01, 5.75, 24.75], [-1.0, 4.3, 22.62], [-9.63, 4.32, 22.55], [-0.12, 1.67, 22.72], [-1.09, 0.19, 20.51], [-1.15, 2.87, 20.13], [-0.11, 5.75, 20.45], [-4.89, 7.05, 31.04], [-2.11, 6.92, 31.13], [-3.84, 4.47, 31.12], [-4.9, 2.98, 29.07], [-5.92, 5.61, 29.01], [-3.88, 0.35, 29.01], [-4.9, 7.05, 26.89], [-2.07, 6.98, 26.89], [-3.89, 4.41, 26.89], [-4.89, 2.99, 24.78], [-5.88, 5.64, 24.72], [-3.92, 0.31, 24.73], [-4.88, 7.02, 22.54], [-2.07, 6.91, 22.66], [-3.83, 4.32, 22.56], [-5.11, 3.04, 20.4], [-6.04, 5.61, 20.52], [-3.77, 0.69, 20.84]], "relaxed_positions_A": [[-0.83, 6.2, 7.27], [-2.84, 2.11, 8.6], [-2.81, 6.08, 8.43], [-0.66, 1.28, 8.18], [-5.09, 2.8, 8.16], [-5.21, 6.17, 8.77], [-2.23, 4.12, 9.39], [-5.8, 8.14, 10.16], [-5.67, 4.11, 10.14], [-3.52, 0.77, 10.26], [-2.29, 7.31, 10.28], [-3.45, 4.09, 11.04], [-0.59, 2.04, 11.38], [-2.87, 6.1, 12.25], [-2.89, 2.05, 12.22], [-0.56, 5.26, 12.2], [-5.18, 6.94, 12.21], [-5.18, 2.04, 13.03], [-2.3, 0.0, 13.42], [-5.74, 4.04, 14.24], [-5.75, 8.12, 14.24], [-3.44, 4.89, 14.19], [-2.27, 3.24, 14.21], [-3.42, 8.14, 15.1], [-0.57, 6.14, 15.47], [-2.87, 2.09, 16.29], [-2.82, 6.03, 16.2], [-0.6, 1.26, 16.26], [-5.16, 2.84, 16.28], [-5.06, 5.98, 17.09], [-2.26, 4.08, 17.51], [-5.78, 7.98, 17.97], [-5.75, 4.05, 18.19], [-3.7, 0.73, 18.26], [-2.17, 7.48, 18.55], [-3.43, 4.24, 19.32], [-6.59, 6.2, 7.27], [-8.6, 2.11, 8.6], [-8.57, 6.08, 8.43], [-6.42, 1.28, 8.18], [-10.85, 2.8, 8.16], [-10.97, 6.17, 8.77], [-7.99, 4.12, 9.39], [-0.04, 8.14, 10.16], [-11.43, 4.11, 10.14], [-9.28, 0.77, 10.26], [-8.05, 7.31, 10.28], [-9.21, 4.09, 11.04], [-6.35, 2.04, 11.38], [-8.63, 6.1, 12.25], [-8.65, 2.05, 12.22], [-6.32, 5.26, 12.2], [-10.94, 6.94, 12.21], [-10.94, 2.04, 13.03], [-8.06, 0.0, 13.42], [-11.5, 4.1, 14.24], [-0.0, 0.02, 14.24], [-9.2, 4.92, 14.22], [-8.06, 3.25, 14.2], [-9.19, 8.14, 15.09], [-6.29, 6.04, 15.44], [-8.62, 2.07, 16.23], [-8.56, 6.09, 16.28], [-6.38, 1.2, 16.22], [-10.91, 2.89, 16.23], [-10.88, 6.17, 17.12], [-8.0, 4.05, 17.46], [-11.44, 0.06, 18.09], [-0.01, 4.16, 18.11], [-9.17, 0.83, 18.36], [-7.93, 7.28, 18.47], [-9.34, 4.04, 19.07], [-8.74, 1.61, 31.08], [-5.95, 1.48, 31.16], [-7.68, 7.18, 31.15], [-8.74, 5.69, 29.11], [-9.76, 0.17, 29.04], [-7.72, 3.05, 29.04], [-8.74, 1.61, 26.93], [-5.91, 1.54, 26.93], [-7.73, 7.11, 26.93], [-8.73, 5.71, 24.8], [-9.77, 0.18, 24.82], [-7.73, 3.09, 24.82], [-8.78, 1.68, 22.71], [-5.99, 1.56, 22.75], [-7.75, 7.17, 22.69], [-8.82, 5.87, 20.49], [-9.96, 0.14, 20.85], [-7.72, 2.41, 20.32], [-1.05, 4.33, 31.08], [-9.79, 4.2, 31.16], [-0.0, 1.75, 31.15], [-1.06, 0.25, 29.11], [-2.08, 2.89, 29.04], [-0.04, 5.77, 29.04], [-1.06, 4.33, 26.93], [-9.75, 4.26, 26.93], [-0.05, 1.68, 26.93], [-1.08, 0.23, 24.81], [-2.08, 2.9, 24.79], [-0.01, 5.75, 24.79], [-1.02, 4.33, 22.66], [-9.68, 4.31, 22.6], [-0.1, 1.72, 22.76], [-1.1, 0.23, 20.54], [-1.3, 2.93, 20.22], [-0.12, 5.76, 20.52], [-4.9, 7.04, 31.08], [-2.11, 6.91, 31.16], [-3.84, 4.46, 31.15], [-4.9, 2.97, 29.11], [-5.92, 5.6, 29.04], [-3.88, 0.34, 29.04], [-4.9, 7.04, 26.93], [-2.07, 6.97, 26.93], [-3.89, 4.4, 26.93], [-4.88, 2.97, 24.8], [-5.89, 5.61, 24.76], [-3.89, 0.31, 24.78], [-4.91, 7.01, 22.59], [-2.11, 6.9, 22.7], [-3.83, 4.33, 22.6], [-5.16, 3.01, 20.55], [-6.07, 5.59, 20.61], [-3.79, 0.68, 20.88]], "largest_force_eV_per_A": 0.043}, "run_times": ["structure search with the learned potential PET-MAD and D3 (126 atoms): 291 s on 16 vCPUs (AMD EPYC).", "r²SCAN+rVV10 relaxation of a slab in our DFT code, 3 runs (54 to 126 atoms): 43 to 272 s each on 16 vCPUs (AMD EPYC, Intel Xeon).", "r²SCAN+rVV10 single point of a slab in our DFT code, 3 runs (54 to 126 atoms): 46 to 295 s each on 16 vCPUs (AMD EPYC, Intel Xeon)."]}